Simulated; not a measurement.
{"formula": "ZnSO4", "space_group": "Cmcm", "property": "orbital make-up of the electronic states", "method": {"name": "r²SCAN, with Löwdin's projections of the states", "program": "our DFT code", "known_error": "In our tests on 61 crystals, our DFT code and VASP agreed within 0.05 eV on a centre and 1 point on a share nine times in ten, but another choice of orbitals often changes a share by 10 to 60% of itself, and typically moves a centre by 0.1 eV, or by 0.3 for an early metal's d and 0.7 for a metal's p."}, "notes": ["Our DFT code projects the states on free atoms' orbitals, made orthogonal by Löwdin's method, and our own script averages over energy, so counts and shares are approximate.", "A shell's centre is the mean energy of the middle 80% of its filled states, over all its element's atoms, and its marks are the means around their 10% and 90% points. Its count includes its share of the bonds, so a formally empty shell has one too.", "What a shell has below the lowest energy that is counted, as in the 2s bands of N, O and F, is left out, so its count can be short.", "In our tests against measurement (in arXiv:1505.05245 and arXiv:2007.11150), r²SCAN put the d states of Zn and Cd 1.6 to 3.2 eV too high.", "Energies are from the valence-band top, and states are counted down to −12 eV, or −17 for Zn 3d. A shell may have gaps between its marks, so its centre is a mean and needn't be a level. Weight in a distant band can pull a mark far out, and the centre too.", "The shares of the highest filled and the lowest empty state are means over any states that are degenerate with them. Those within 0.3 eV can differ, since a flatter band nearby can outweigh that state.", "The remaining notes are on the crystal's structure and ground state.", "The gap in r²SCAN is typically 20 to 30% too narrow, by our tests."], "caution": "Some of these results are doubtful; see the notes after them.", "values": {"filled_shells": {"Zn 3d": {"electrons_per_atom": 10.0, "centre_eV": -4.26, "lower_mark_eV": -5.5, "upper_mark_eV": -2.5}, "S 3p": {"electrons_per_atom": 1.2, "centre_eV": -6.6, "lower_mark_eV": -7.7, "upper_mark_eV": -3.4}, "O 2p": {"electrons_per_atom": 5.0, "centre_eV": -3.42, "lower_mark_eV": -7.7, "upper_mark_eV": -0.7}}, "shares_within_0.3_eV_of_the_valence_band_top_percent": {"O 2p": 88, "Zn 3d": 11, "the rest": 1}, "shares_within_0.3_eV_of_the_conduction_band_bottom_percent": {"S 3p": 5, "O 2p": 3, "the rest": 91}, "shares_of_the_highest_filled_state_percent": {"O 2p": 92, "Zn 3d": 7, "the rest": 1}, "shares_of_the_lowest_empty_state_percent": {"S 3p": 5, "O 2p": 2, "the rest": 93}}, "structure": {"cell": {"a": 5.22, "b": 7.867, "c": 6.483}, "sites": [["Zn", "4a", 0, 0, 0], ["S", "4c", 0, 0.3501, 0.25], ["O", "8f", 0, 0.2488, 0.0612], ["O", "8g", 0.2328, 0.4621, 0.25]], "relaxed_in": "r²SCAN", "starting_structure": "a calculated one from the Alexandria database"}, "ground_state": {"method": "r²SCAN", "program": "our DFT code", "energy_above_hull_meV_per_atom": 0, "magnetic_order": "none"}, "notes_on_the_results": {"notes": ["The rest of the states lies in shells that aren't named, such as most elements' outer s, or in no orbital, as between the atoms. At the conduction-band bottom it is so large that the named shells are a poor description. Most metals' empty p shells aren't projected on, so their neighbours' counts and shares take in part of that weight."]}, "run_times": {"this_property": ["Our DFT code, r²SCAN single point with density of states (12 atoms, 144 k-points, 1,521-point k-mesh for the density of states): 13 s on 16 vCPUs (AMD EPYC)."]}}